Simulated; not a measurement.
{"material": "amorphous SiO₂/largely crystalline HfO₂ with an oxide layer of 75% Ge and 25% In", "family": "dipole layers between amorphous silica and largely crystalline hafnia", "design": {"dopant": "In", "codopant": "Ge", "share": 75}, "added_cations_1e14_per_cm2": {"Ge": 5.44, "In": 1.81}, "method": "Learned potentials made this structure. NEP89 quenched the two films, and PET-MAD relaxed them, and then, with every mass set to 25 u, melted the middle of the stack at 5000 K, held it at 3200 K for 4.5 ps, cooled it to 1400 K in 9 ps and then to 100 K, and relaxed it. r²SCAN at 500 eV (PAW, Γ point, dipole correction) then relaxed it for up to 12 steps, towards 0.12 eV/Å. Atoms tagged 0 stayed where the potentials put them, and those tagged 2 moved as one body. The undoped stacks' and crystalline oxides' values were calculated beforehand in the DFT code, with the same PAW files. A threshold shift is the vacuum step of a blank, which is the same stack with a layer of HfO₂, less this stack's.", "check_against_measurements": "This method missed its check: for six elements, differences between mean shifts were 0.32 V off, where 0.25 was allowed and predicting no change gives 0.44. That supports a large change's direction, and not its size. The other quantities are unchecked. No measured shift was compared for Ge. No measured shift was compared for In.", "limits": "There is no silicon channel, gate metal or fixed charge, and the layer was put at the interface by hand. The potentials have no explicit long-range electrostatics. PET-MAD's energies favour large dipoles more than r²SCAN's do, so it probably exaggerates differences between layers. The slab's free faces can set its gap. The melt's height is fixed by an assumed volume for each oxide, which the added thickness mostly repeats.", "note": "This is one small glass. Its step scatters from glass to glass by 0.6 to 1.2 V, depending on the layer, so only the mean of many is a prediction. A state's shares are as the DFT code divides it among the atoms, and another division would give other shares.", "zero_of_the_shifts": "The blank only adds HfO₂ to HfO₂, which should shift nothing, yet its vacuum step lies 0.26 ± 0.05 V from that of the stack with no layer, for an unknown cause. So the zero of these shifts is unsure by about that much, and those from the blank were mostly more negative than the measured ones. This layer's mean shift is negative from the blank and positive from the stack with no layer, so the calculation doesn't show which way it moves a threshold.", "threshold_shift_of_all_cells_V": {"mean": -0.107, "standard_error": 0.071, "cells": 124, "mean_from_the_stack_with_no_layer": 0.168}, "r2SCAN": {"vacuum_step_hafnia_less_silica_eV": -0.521, "slab_gap_eV": 3.744, "highest_filled_state_shares": {"O": 0.95, "Si": 0.0, "Hf": 0.04, "Ge": 0.0, "In": 0.01}, "lowest_empty_state_shares": {"O": 0.55, "Si": 0.34, "Hf": 0.0, "Ge": 0.01, "In": 0.09}, "threshold_shift_V": -0.867, "largest_force_left_eV_per_angstrom": 0.041, "dopants": {"Ge": {"effective_coordination_number": 4.02, "oxygen_bond_angstrom": 1.762, "share_of_its_oxygens_on_Si": 0.23, "share_of_its_oxygens_on_Hf": 0.68}, "In": {"effective_coordination_number": 4.23, "oxygen_bond_angstrom": 2.066, "share_of_its_oxygens_on_Si": 0.67, "share_of_its_oxygens_on_Hf": 0.33}}, "Si_O_Si_bridges": 41, "oxygens_on_one_Si": 13, "O_O_bonds": 0}, "structure_from_the_learned_potentials": {"cell_angstrom": [10.5, 10.5, 29.0], "elements": "O O O Si O O Si Si O O O O O O Si O O Si Si O O O Si O O Si Si Si Si O O O Si Si O O O O O O O O O Si O Si O O O O O O Si Si Si O Si O Si O Si O O Si O Si Si O O O O O O O Hf O O O Hf O O O Hf O O O O Hf Hf Hf O Hf Hf Hf O Hf Hf O Hf O Hf Hf O O O Hf Hf O O O O O Hf O O O Hf O O O Hf Hf O Hf O Hf Hf O O O O O O O O O Hf O O O O O O O O Ge O O O O O Ge O In O Ge O Ge O O In Ge O O O O Ge", "tags": "00101011101100111000011000001111010101111000110011001100011111110000110021212221121112122211212111211121221221111212221222212111111222112222121211111111111111111111111", "positions_angstrom": [[1.993, 1.491, 8.836], [4.124, 2.274, 7.439], [4.925, 9.822, 13.384], [9.264, 4.665, 5.914], [8.394, 8.793, 9.894], [5.684, 2.677, 5.407], [4.174, 9.94, 9.416], [2.881, 5.096, 10.323], [0.097, 2.037, 11.076], [8.797, 4.752, 7.469], [9.137, 7.443, 11.939], [1.572, 5.785, 9.577], [2.145, 7.383, 7.899], [10.11, 0.345, 8.591], [5.978, 5.348, 10.445], [0.181, 9.617, 12.116], [3.241, 3.58, 9.74], [0.971, 0.713, 7.828], [4.201, 2.12, 5.833], [4.209, 0.537, 5.471], [8.827, 8.846, 5.924], [6.041, 4.113, 11.529], [8.669, 10.239, 9.209], [0.707, 1.694, 6.546], [6.186, 9.282, 5.904], [2.077, 8.446, 6.666], [9.853, 7.606, 6.234], [4.667, 9.713, 6.292], [5.848, 10.236, 12.096], [2.818, 0.127, 15.235], [6.808, 6.726, 10.855], [6.654, 4.75, 9.063], [0.854, 7.152, 8.864], [9.048, 2.23, 10.83], [7.365, 2.613, 7.538], [4.398, 5.784, 10.212], [4.688, 10.034, 7.88], [5.281, 9.961, 10.529], [1.225, 7.193, 12.518], [0.515, 8.065, 10.117], [0.46, 4.196, 16.124], [10.065, 7.369, 7.86], [2.804, 2.816, 5.26], [7.881, 3.848, 8.456], [8.284, 0.864, 10.288], [6.606, 2.847, 12.419], [1.689, 9.894, 7.271], [1.978, 3.761, 7.537], [0.225, 4.902, 13.304], [2.721, 9.835, 9.93], [3.549, 8.567, 5.991], [7.71, 10.076, 7.927], [2.322, 0.393, 16.833], [1.644, 5.722, 13.066], [2.926, 2.761, 8.406], [8.186, 3.61, 5.241], [1.425, 3.113, 6.152], [7.044, 9.136, 12.102], [2.318, 1.482, 14.102], [7.437, 9.536, 17.648], [7.801, 7.998, 11.199], [8.201, 2.736, 12.128], [6.049, 1.336, 12.072], [0.142, 8.08, 11.724], [9.304, 6.249, 5.498], [7.235, 2.443, 5.916], [7.643, 9.903, 6.317], [7.726, 0.898, 5.625], [8.81, 3.333, 9.648], [2.489, 4.972, 11.882], [0.268, 4.088, 5.581], [0.856, 7.983, 5.683], [8.344, 4.812, 23.706], [9.455, 8.276, 20.033], [1.8, 3.059, 23.33], [7.039, 4.777, 19.451], [8.342, 1.313, 23.702], [0.329, 10.06, 21.945], [9.715, 8.31, 22.231], [4.094, 1.321, 20.212], [8.785, 3.53, 14.901], [0.327, 3.062, 21.943], [5.565, 8.269, 18.084], [9.635, 6.482, 18.231], [9.497, 4.708, 20.046], [3.052, 10.067, 21.747], [9.893, 10.222, 18.555], [1.801, 10.06, 23.332], [1.801, 6.559, 23.326], [7.052, 6.56, 23.334], [6.847, 5.588, 14.758], [3.054, 3.082, 19.586], [4.467, 8.312, 22.228], [5.539, 1.393, 17.722], [3.095, 8.312, 23.698], [8.122, 9.97, 19.583], [8.2, 6.543, 19.59], [9.759, 2.801, 18.141], [7.048, 3.059, 23.331], [1.743, 8.391, 19.867], [8.201, 3.07, 19.634], [0.505, 4.849, 18.37], [0.652, 1.311, 23.758], [2.264, 3.82, 17.824], [3.095, 4.809, 23.696], [9.715, 1.31, 22.231], [3.159, 10.067, 19.606], [5.904, 8.314, 23.759], [5.577, 3.059, 21.94], [4.242, 8.296, 20.04], [10.078, 8.73, 16.527], [1.634, 1.381, 19.638], [9.942, 2.12, 15.726], [3.054, 6.562, 21.742], [6.954, 6.6, 17.437], [5.579, 6.562, 21.944], [4.462, 1.309, 22.231], [0.654, 4.813, 23.756], [7.579, 8.417, 15.226], [8.303, 10.06, 21.747], [7.05, 10.06, 23.331], [9.713, 4.811, 22.231], [8.345, 8.31, 23.704], [5.456, 4.893, 18.155], [0.654, 8.308, 23.757], [2.887, 6.612, 19.642], [0.368, 8.226, 18.33], [5.006, 10.107, 18.556], [4.842, 8.666, 16.169], [9.423, 1.407, 20.195], [7.127, 1.367, 19.132], [8.302, 6.56, 21.748], [0.329, 6.56, 21.937], [5.903, 4.81, 23.755], [5.592, 0.852, 15.802], [0.903, 1.216, 16.979], [4.466, 4.81, 22.226], [5.901, 1.31, 23.757], [3.048, 3.056, 21.743], [3.094, 1.312, 23.706], [4.241, 4.89, 20.041], [8.299, 3.064, 21.747], [1.677, 4.817, 19.984], [5.581, 10.061, 21.938], [4.372, 6.612, 18.16], [4.738, 10.015, 15.11], [2.131, 9.558, 17.726], [1.592, 6.562, 18.013], [9.342, 6.359, 15.495], [3.122, 2.671, 14.744], [6.795, 3.341, 16.95], [0.136, 1.304, 18.773], [4.814, 3.069, 18.53], [2.723, 4.337, 15.816], [4.792, 4.645, 16.179], [9.907, 4.873, 14.827], [0.714, 1.61, 14.346], [7.656, 6.751, 15.754], [3.436, 1.249, 17.584], [6.148, 3.056, 13.953], [1.386, 0.485, 11.259], [6.291, 4.018, 15.373], [2.742, 1.019, 12.65], [2.433, 5.802, 14.445], [8.671, 0.645, 15.743], [6.952, 8.18, 19.681], [8.559, 9.494, 16.245]]}, "structure_after_r2SCAN": {"cell_angstrom": [10.5, 10.5, 29.0], "elements": "O O O Si O O Si Si O O O O O O Si O O Si Si O O O Si O O Si Si Si Si O O O Si Si O O O O O O O O O Si O Si O O O O O O Si Si Si O Si O Si O Si O O Si O Si Si O O O O O O O Hf O O O Hf O O O Hf O O O O Hf Hf Hf O Hf Hf Hf O Hf Hf O Hf O Hf Hf O O O Hf Hf O O O O O Hf O O O Hf O O O Hf Hf O Hf O Hf Hf O O O O O O O O O Hf O O O O O O O O Ge O O O O O Ge O In O Ge O Ge O O In Ge O O O O Ge", "tags": "00101011101100111000011000001111010101111000110011001100011111110000110021212221121112122211212111211121221221111212221222212111111222112222121211111111111111111111111", "positions_angstrom": [[1.993, 1.491, 8.836], [4.124, 2.274, 7.439], [5.031, 9.874, 13.257], [9.264, 4.665, 5.914], [8.464, 8.79, 9.856], [5.684, 2.677, 5.407], [4.206, 9.934, 9.412], [2.957, 5.144, 10.252], [0.149, 2.042, 10.991], [8.797, 4.752, 7.469], [9.208, 7.47, 11.922], [1.592, 5.791, 9.57], [2.145, 7.383, 7.899], [10.11, 0.345, 8.591], [6.026, 5.398, 10.392], [0.203, 9.68, 12.086], [3.282, 3.609, 9.711], [0.971, 0.713, 7.828], [4.201, 2.12, 5.833], [4.209, 0.537, 5.471], [8.827, 8.846, 5.924], [6.096, 4.162, 11.466], [8.68, 10.249, 9.197], [0.707, 1.694, 6.546], [6.186, 9.282, 5.904], [2.077, 8.446, 6.666], [9.853, 7.606, 6.234], [4.667, 9.713, 6.292], [5.959, 10.298, 11.995], [3.074, 0.258, 15.038], [6.867, 6.76, 10.817], [6.677, 4.782, 9.017], [0.854, 7.152, 8.864], [9.099, 2.236, 10.782], [7.365, 2.613, 7.538], [4.464, 5.839, 10.085], [4.688, 10.034, 7.88], [5.363, 10.0, 10.461], [1.355, 7.309, 12.438], [0.542, 8.104, 10.087], [0.705, 4.319, 15.939], [10.065, 7.369, 7.86], [2.804, 2.816, 5.26], [7.881, 3.848, 8.456], [8.299, 0.88, 10.269], [6.692, 2.897, 12.334], [1.689, 9.894, 7.271], [1.978, 3.761, 7.537], [0.438, 4.975, 13.148], [2.765, 9.807, 9.934], [3.549, 8.567, 5.991], [7.71, 10.076, 7.927], [2.584, 0.486, 16.628], [1.82, 5.852, 12.973], [2.926, 2.761, 8.406], [8.186, 3.61, 5.241], [1.425, 3.113, 6.152], [7.15, 9.197, 12.031], [2.565, 1.604, 13.912], [7.758, 9.597, 17.426], [7.875, 8.018, 11.169], [8.284, 2.78, 12.076], [6.124, 1.402, 11.966], [0.198, 8.141, 11.697], [9.304, 6.249, 5.498], [7.235, 2.443, 5.916], [7.643, 9.903, 6.317], [7.726, 0.898, 5.625], [8.838, 3.341, 9.616], [2.684, 5.086, 11.829], [0.268, 4.088, 5.581], [0.856, 7.983, 5.683], [8.668, 4.903, 23.462], [9.772, 8.356, 19.788], [2.123, 3.15, 23.086], [7.352, 4.88, 19.237], [8.665, 1.404, 23.458], [0.652, 10.151, 21.701], [10.038, 8.4, 21.987], [4.426, 1.408, 19.959], [8.993, 3.637, 14.748], [0.65, 3.152, 21.699], [5.863, 8.341, 17.888], [9.933, 6.568, 17.982], [9.818, 4.78, 19.789], [3.375, 10.158, 21.503], [10.204, 10.302, 18.343], [2.124, 10.151, 23.088], [2.124, 6.65, 23.082], [7.375, 6.651, 23.09], [7.079, 5.686, 14.527], [3.341, 3.162, 19.354], [4.79, 8.403, 21.984], [5.826, 1.474, 17.557], [3.418, 8.403, 23.454], [8.431, 10.05, 19.35], [8.519, 6.635, 19.36], [10.028, 2.861, 17.868], [7.371, 3.15, 23.087], [2.048, 8.473, 19.624], [8.499, 3.167, 19.392], [0.801, 4.948, 18.14], [0.975, 1.402, 23.514], [2.542, 3.876, 17.597], [3.418, 4.9, 23.453], [10.038, 1.401, 21.987], [3.461, 10.161, 19.364], [6.227, 8.405, 23.515], [5.9, 3.15, 21.696], [4.554, 8.385, 19.803], [10.367, 8.833, 16.28], [1.934, 1.466, 19.412], [10.183, 2.23, 15.551], [3.377, 6.653, 21.498], [7.238, 6.698, 17.196], [5.902, 6.653, 21.7], [4.785, 1.4, 21.987], [0.977, 4.904, 23.512], [7.822, 8.536, 14.979], [8.626, 10.152, 21.503], [7.373, 10.151, 23.087], [10.036, 4.902, 21.987], [8.668, 8.401, 23.46], [5.75, 4.98, 17.968], [0.977, 8.398, 23.513], [3.184, 6.702, 19.409], [0.672, 8.311, 18.073], [5.329, 10.181, 18.348], [5.075, 8.72, 15.995], [9.745, 1.527, 19.955], [7.439, 1.447, 18.919], [8.625, 6.651, 21.504], [0.652, 6.651, 21.693], [6.226, 4.901, 23.511], [5.861, 0.9, 15.643], [1.18, 1.312, 16.762], [4.789, 4.901, 21.982], [6.224, 1.401, 23.513], [3.371, 3.147, 21.5], [3.417, 1.403, 23.462], [4.552, 4.976, 19.81], [8.622, 3.155, 21.503], [1.986, 4.911, 19.75], [5.904, 10.152, 21.694], [4.666, 6.694, 17.949], [4.959, 10.088, 14.976], [2.404, 9.636, 17.489], [1.899, 6.638, 17.772], [9.568, 6.488, 15.25], [3.377, 2.809, 14.508], [7.108, 3.47, 16.793], [0.432, 1.395, 18.542], [5.082, 3.161, 18.293], [3.006, 4.458, 15.622], [5.073, 4.739, 15.995], [10.122, 4.972, 14.667], [0.964, 1.729, 14.16], [7.884, 6.868, 15.509], [3.717, 1.289, 17.405], [6.302, 3.102, 13.874], [1.448, 0.518, 11.237], [6.584, 4.126, 15.219], [2.935, 1.122, 12.448], [2.604, 5.975, 14.347], [8.95, 0.737, 15.521], [7.269, 8.257, 19.465], [8.841, 9.58, 16.0]]}, "run_times": ["melt and quench of 2 cells with the learned potential PET-MAD, 64 runs (167 atoms): 2,345 to 8,513 s each on 4 vCPUs (AMD EPYC, Intel Xeon).", "r²SCAN relaxation, 126 runs (167 atoms): 116 to 744 s each on 16 vCPUs (AMD EPYC, Intel Xeon).", "HSE06 single point, 4 runs (167 atoms): 436 to 985 s each on 16 vCPUs (AMD EPYC, Intel Xeon).", "r²SCAN relaxation (167 atoms): 988 s on 16 vCPUs (Intel Xeon)."]}